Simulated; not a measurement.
{"formula": "BaLaAgTe3", "space_group": "Cmcm", "property": "band gap under pressure", "method": {"name": "r²SCAN+rVV10, from cells of slightly less and more volume with the shape and atoms relaxed, at 0 K", "program": "dft", "known_error": "In our tests of r²SCAN on nine mostly stiff crystals without moments, the gap's dE/d ln V was on average 1.0 eV from the measured one and its dE/dP 7 meV per GPa, though a soft crystal's error per GPa can be many times that."}, "notes": ["The slopes leave out spin–orbit coupling, which can change them.", "The remaining notes are on the crystal's structure and ground state.", "r²SCAN+rVV10 puts Cu's and Ag's filled d levels too high, so such a compound's gap is typically 0.6 to 1.1 eV too narrow, and can close.", "With spin–orbit coupling a gap in r²SCAN+rVV10 is usually too narrow, so it needn't be nearer the real one than the gap without."], "caution": "Some of these results are doubtful; see the notes after them.", "values": {"gap_slope_with_pressure_meV_per_GPa": -52.4, "gap_slope_with_log_volume_eV": 1.92, "least_direct_gap_slope_with_log_volume_eV": 0.79, "hydrostatic_bulk_modulus_GPa": 36.6}, "structure": {"cell": {"a": 4.611, "b": 15.068, "c": 11.797}, "sites": [["Ag", "4c", 0, 0.4708, 0.25], ["Ba", "4c", 0, 0.7529, 0.25], ["La", "4a", 0, 0, 0], ["Te", "4c", 0, 0.0816, 0.25], ["Te", "8f", 0, 0.357, 0.0612]], "relaxed_in": "r²SCAN+rVV10", "starting_structure": "a calculated one from the Alexandria database"}, "ground_state": {"method": "r²SCAN+rVV10", "program": "dft", "energy_above_hull_meV_per_atom": 0, "band_gap_eV": 1.29, "band_gap_with_spin_orbit_eV": 1.07, "magnetic_order": "none"}, "notes_on_the_results": {"notes": ["With 2% less and more volume (steps of 0.02 in ln V), and the shape and atoms relaxed, the pressure changes by +0.77 and −0.70 GPa, which is a bulk modulus of 36.6 GPa. Each 1% of volume changes a by 0.25%, b by 0.41% and c by 0.33%.", "The r²SCAN+rVV10 gap changes by −40 meV when squeezed and by +37 meV when stretched, so dE/d ln V is 1.92 eV and dE/dP is −52.4 meV per GPa.", "The least direct gap changes by −17 meV when squeezed and by +15 meV when stretched, so its dE/d ln V is 0.79 eV and its dE/dP is −21.6 meV per GPa.", "A slope of under 1 eV in the volume is within the method's error, so even its sign is unsure."]}, "run_times": {"this_property": ["r²SCAN+rVV10 relaxation in a fixed cell, 6 runs (12 atoms, 96 k-points): from 17 s (3 steps) to 31 s (4 steps) on 16 vCPUs (AMD EPYC), summing to 2.1 min.", "r²SCAN+rVV10 single point with band energies, 3 runs (12 atoms, 24 k-points, bands at 54 k-points): 12 to 17 s each on 16 vCPUs, summing to 42 s.", "Together these used 44 vCPU-minutes."]}}